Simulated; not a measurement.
{"formula": "CrRh2Ir", "space_group": "Amm2", "property": "relaxed structure and formation energy", "method": {"name": "r²SCAN", "program": "dft", "known_error": "On magnetic metals in our tests, it missed measured formation enthalpies by 0.08 eV per atom and volumes by 2% on average. Its competing phases and elements may have used any of our builds. Put on one zero, their energies agreed within 0.13 meV per atom in nine of ten, but about one magnetic run in fifty ended in another state."}, "notes": ["A learned potential took the relaxation's first steps, and DFT finished it. No distortion of lower symmetry was looked for, except any that an order of spins or orbitals brings, so the crystal may be unstable against one.", "The values with spin–orbit coupling rest on a further run, with no atom moved and the spins started along c. All the others leave it out.", "The hull is built from a list of measured and predicted phases of these elements, in the same method. Most of those were relaxed by a learned potential and then loosely by DFT, which in a few left the potential's cell as it was.", "In our tests the cohesive energies of 22 transition metals missed by 0.4 eV per atom on average, and a compound carries its elements' errors in proportion.", "The states at the Fermi level are averaged over about 0.1 eV.", "A label such as Cr1 counts that element's sites, in the structure's order.", "The formation energy is relative to antiferromagnetic bcc Cr, fcc Rh and fcc Ir.", "Our list of phases has no other structure of this formula, so none was compared.", "r²SCAN puts the magnetic metals Cr, Fe and Co too low in energy beside many of their compounds, so one that has been made can seem unstable, most of all where that element is among its competing phases. In our tests, the formation energies of CoSb, Co₂P, Zr₂Co, HfCo₂, FeGe, FeSi and Cr₃Si lay about 0.1 to 0.2 eV per atom above measured ones, but those of Pt's alloys with Cr or Fe (CrPt₃, FePt, FePt₃ and Fe₃Pt) lay about as far below.", "r²SCAN can give a metal moments that are too large, or that the real one lacks, and can choose the wrong order."], "caution": "Some of these results are doubtful; see the notes after them.", "structure": {"cell": {"a": 4.301, "b": 5.407, "c": 9.337}, "sites": [["Cr", "2a", 0, 0, 0], ["Cr", "2b", 0.5, 0, 0.3325], ["Rh", "2a", 0, 0, 0.4978], ["Rh", "2b", 0.5, 0, 0.8339], ["Rh", "4d", 0, 0.248, 0.2506], ["Ir", "4e", 0.5, 0.2478, 0.0819]], "relaxed_in": "r²SCAN", "before_relaxation": {"source": "a calculated one from the Open Quantum Materials Database", "space_group": "Amm2", "cell": {"a": 4.287, "b": 5.41, "c": 9.349}, "sites": [["Cr", "2a", 0, 0, 0], ["Cr", "2b", 0.5, 0, 0.3326], ["Rh", "2a", 0, 0, 0.4976], ["Rh", "2b", 0.5, 0, 0.8345], ["Rh", "4d", 0, 0.2472, 0.251], ["Ir", "4e", 0.5, 0.2471, 0.0818]]}}, "values": {"formation_energy_eV_per_atom": -0.159, "energy_above_hull_meV_per_atom": 27, "cohesive_energy_eV_per_atom": 5.53, "band_gap_eV": 0.0, "states_at_fermi_level_per_eV_per_atom": 0.94, "unenhanced_sommerfeld_coefficient_mJ_per_K2_per_mol_of_atoms": 2.21, "density_g_per_cm3": 13.77, "volume_Å3_per_atom": 13.57, "magnetic_order": "antiferromagnetic", "kind_of_order_is_decided_in_this_method": true, "net_moment_μB_per_formula_unit": 0.0, "formation_energy_with_spin_orbit_eV_per_atom": -0.163, "band_gap_with_spin_orbit_eV": 0.0, "states_at_fermi_level_with_spin_orbit_per_eV_per_atom": 0.95, "dimensions_of_bonding": 3, "is_polar": true, "nearest_neighbours_Å": {"Cr–Ir": 2.65, "Cr–Rh": 2.65}, "neighbours": {"Cr1": "4 Ir at 2.65 Å and 8 Rh (2 at 2.65 and 6 at 2.70 Å) [anticuboctahedron]", "Cr2": "8 Rh (6 at 2.65 and 2 at 2.70 Å) and 4 Ir at 2.70 Å [anticuboctahedron]", "Rh1": "4 Cr (2 at 2.65 and 2 at 2.70 Å), 4 Ir at 2.66 Å and 4 Rh (2 at 2.67 and 2 at 2.73 Å) [anticuboctahedron]", "Rh2": "4 Cr (2 at 2.65 and 2 at 2.70 Å), 4 Rh at 2.66 Å and 4 Ir (2 at 2.68 and 2 at 2.72 Å) [anticuboctahedron]", "Rh3": "4 Cr (2 at 2.65 and 2 at 2.70 Å), 6 Rh at 2.66 to 2.73 Å and 2 Ir at 2.67 Å [anticuboctahedron]", "Ir": "4 Cr (2 at 2.65 and 2 at 2.70 Å), 6 Rh at 2.66 to 2.72 Å and 2 Ir at 2.68 and 2.73 Å [anticuboctahedron]"}, "shortest_distances_of_other_pairs_Å": {"Cr–Cr": 3.78}, "lowest_mixture_of_other_formulas": [{"formula": "CrRh3", "space_group": "Pm-3m", "share_of_atoms": 0.667, "formation_energy_eV_per_atom": -0.155, "structure_is_from": "the Materials Project"}, {"formula": "CrIr3", "space_group": "Pm-3m", "share_of_atoms": 0.333, "formation_energy_eV_per_atom": -0.249, "structure_is_from": "the Materials Project"}], "energy_above_that_mixture_meV_per_atom": 27}, "notes_on_the_results": {"notes": ["In its magnetic order, a distortion shifts atoms by up to 0.02 Å, which is averaged out in the structure that is given."]}, "run_times": {"relaxation_and_ground_state": ["The learned potential PET-OMat, first guess at the structure, which DFT may not use (8 atoms): 9 s on 4 vCPUs (AMD EPYC).", "r²SCAN single point, 2 runs (8 atoms, spin-polarised): 39 s (96 k-points) and 2.2 min (420 k-points, light settings) on 4 vCPUs.", "r²SCAN relaxation, 6 runs (spin-polarised): from 19 s (8 atoms, 360 k-points, 6 steps) to 87 s (32 atoms, 90 k-points, 5 steps) on 16 vCPUs (AMD EPYC), summing to 4.4 min.", "r²SCAN single point, 6 runs (8 atoms, light settings): from 25 s (420 k-points) to 55 s (512 k-points, spin-polarised) on 4 vCPUs (Intel Xeon), summing to 4.4 min.", "r²SCAN single point, 14 runs (spin-polarised): from 15 s (16 atoms, 210 k-points, light settings) to 53 s (32 atoms, 216 k-points) on 16 vCPUs, summing to 6.5 min.", "r²SCAN single point with band energies (16 atoms, 432 k-points, bands at 264 k-points, spin-polarised): 1.8 min on 16 vCPUs (AMD EPYC).", "r²SCAN single point with density of states (16 atoms, 108 k-points, 864-point k-mesh for the density of states, spin-polarised): 56 s on 16 vCPUs (AMD EPYC).", "r²SCAN+SOC single point with density of states (16 atoms, 108 k-points, 864-point k-mesh for the density of states): 3.2 min on 16 vCPUs (AMD EPYC).", "Together these used 5.0 vCPU-hours."]}}